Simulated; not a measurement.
{"formula": "MgCuSb", "space_group": "F-43m", "property": "orbital make-up of the electronic states", "method": {"name": "r²SCAN, with Löwdin's projections of the states", "program": "our DFT code", "known_error": "In our tests on 61 crystals, our DFT code and VASP agreed within 0.05 eV on a centre and 1 point on a share nine times in ten, but another choice of orbitals often changes a share by 10 to 60% of itself, and typically moves a centre by 0.1 eV, or by 0.3 for an early metal's d and 0.7 for a metal's p."}, "notes": ["Our DFT code projects the states on free atoms' orbitals, made orthogonal by Löwdin's method, and our own script averages over energy, so counts and shares are approximate.", "A shell's centre is the mean energy of the middle 80% of its filled states, over all its element's atoms, and its marks are the means around their 10% and 90% points. Its count includes its share of the bonds, so a formally empty shell has one too.", "Energies are from the Fermi level, and states are counted down to −12 eV, or −17 for Sb 5s and Sb 5p. A shell may have gaps between its marks, so its centre is a mean and needn't be a level. Weight in a distant band can pull a mark far out, and the centre too.", "Densities of states are of both spins, and are converged to about 5%, except beside narrow peaks and in dips. Those at the Fermi level are averaged over about 0.1 eV, so beside a steep edge they take in its tail.", "These states are calculated without spin–orbit coupling, which would split Sb 5p."], "caution": "Some of these results are doubtful; see the notes after them.", "values": {"filled_shells": {"Cu 3d": {"electrons_per_atom": 9.8, "centre_eV": -4.06, "lower_mark_eV": -4.8, "upper_mark_eV": -3.1}, "Sb 5s": {"electrons_per_atom": 1.8, "centre_eV": -10.25, "lower_mark_eV": -11.4, "upper_mark_eV": -5.3}, "Sb 5p": {"electrons_per_atom": 4.5, "centre_eV": -3.7, "lower_mark_eV": -6.3, "upper_mark_eV": -1.3}}, "states_at_the_fermi_level_per_eV_per_atom": 0.11, "mean_states_per_eV_per_atom_in_ranges_from_the_fermi_level": {"−1.5 to 0 eV": 0.19, "−0.3 to 0 eV": 0.096, "0 to 0.3 eV": 0.095, "0 to 1.5 eV": 0.21}, "shares_at_the_fermi_level_percent": {"Sb 5p": 40, "Cu 3d": 14, "Sb 5s": 5, "the rest": 40}, "states_at_the_fermi_level_per_eV_per_atom_of_its_element": {"Cu 3d": 0.045, "Sb 5s": 0.017, "Sb 5p": 0.13}}, "structure": {"cell": {"a": 6.186}, "sites": [["Mg", "4a", 0, 0, 0], ["Cu", "4c", 0.25, 0.25, 0.25], ["Sb", "4b", 0.5, 0.5, 0.5]], "relaxed_in": "r²SCAN", "starting_structure": "a measured one from the Crystallography Open Database"}, "ground_state": {"method": "r²SCAN", "program": "our DFT code", "energy_above_hull_meV_per_atom": 0, "magnetic_order": "none"}, "notes_on_the_results": {"notes": ["Within 1.5 eV of the Fermi level the density of states, per eV and atom and averaged over about 0.1 eV, is highest (0.54) at the upper end of that range. Within 1.5 eV of the Fermi level it is lowest (0.092) at −0.25 eV.", "The rest of the states lies in shells that aren't named, such as most elements' outer s, or in no orbital, as between the atoms. At the Fermi level it is so large that the named shells are a poor description. Most metals' empty p shells aren't projected on, so their neighbours' counts and shares take in part of that weight."]}, "run_times": {"this_property": ["Our DFT code, r²SCAN single point with density of states (3 atoms, 10×10×10 k-mesh, 18×18×18 k-mesh for the density of states): 8 s on 4 vCPUs (AMD EPYC)."]}}